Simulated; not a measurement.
{"formula": "Ta7Nb2", "space_group": "P-3m1", "property": "optical response and colour of a metal", "method": {"name": "r²SCAN", "program": "dft", "known_error": "In our tests on 21 metals, its reflectance near 633 nm missed the measured one by 4 percentage points in the median, but by 19 to 28 in copper, TiN and AuAl₂, and in an earlier test by 38 in VN."}, "notes": ["The spectrum is that of independent particles, without local fields or spin–orbit coupling. The free electrons' damping isn't calculated, but taken as 0.1 eV. The transitions between bands are smeared by 0.1 eV, and their lifetimes, which would smooth peaks and dips, are left out.", "A reflectance is a flat surface's at normal incidence, and the colour is that of its mirror reflection in daylight. They and ε are means over polarisations. The film is free-standing and has that mean ε, and the sunlight is AM1.5G. The sphere is far smaller than the wavelength, and a value for a range is a mean over photon energy. The dip is the lowest clear local minimum from 390 to 750 nm, and its place is only rough.", "The lowest plasmon is taken as the first energy at which ε₁ rises through zero with an ε₂ under 2, or under 5 if that zero is sharp. The strongest peak of energy loss can lie far higher. Over 8 eV ε₁ often grazes zero, so the plasmon can be many eV wide, and another zero could have counted. Its energy hasn't been tested against measurement."], "values": {"unscreened_plasma_energy_of_free_electrons_eV": 7.3, "polarisation_of_plasmon_and_onset": "none, as they are those of the mean ε", "lowest_plasmon_eV": 21.84, "interband_onset_eV": null, "reflectance_percent": {"450 nm": 44, "550 nm": 38, "633 nm": 51, "650 nm": 57}, "permittivity_at_633_nm": {"ε1": -3.7, "ε2": 7.7}, "dip_in_reflectance": {"wavelength_nm": 560, "reflectance_percent": 38}, "interband_ε2": {"0.5 eV": 37, "0.75 eV": 11, "1 eV": 8.2, "1.25 eV": 8.6, "1.5 eV": 8.1, "2 eV": 7.2, "3 eV": 16, "5 eV": 17}, "plasmonic_quality_−ε1/ε2_at_633_nm": 0.48, "colour_CIELAB": {"L*": 70, "a*": 8, "b*": -4, "C*": 9}, "sunlight_absorbed_by_an_opaque_piece_percent": 31, "daylight_through_a_10_nm_film_percent": 41, "width_of_hyperbolic_range_eV": 0.0, "absorption_of_a_small_sphere_in_water_um2_per_um3": {"400 to 700 nm": 18, "700 to 1350 nm": 3.7}, "mean_interband_ε2_from_800_to_2500_nm": 11}, "structure": {"cell": {"a": 4.681, "c": 8.559}, "sites": [["Ta", "1a", 0, 0, 0], ["Ta", "2c", 0, 0, 0.3338], ["Ta", "2d", "1/3", "2/3", 0.1137], ["Ta", "2d", "1/3", "2/3", 0.4494], ["Nb", "2d", "1/3", "2/3", 0.781]], "relaxed_in": "r²SCAN", "starting_structure": "a guess, made by putting other elements into another crystal's structure, and relaxing or resizing it with learned potentials"}, "ground_state": {"method": "r²SCAN", "program": "dft", "energy_above_hull_meV_per_atom": 9, "magnetic_order": "none"}, "notes_on_the_results": {"notes": ["The mean ε₁ first rises through zero at 2.11 eV, but with an ε₂ of 8.7 that is too damped to count as a plasmon. The lowest zero that is sharp, or has little loss, is the plasmon at 21.84 eV.", "Up to 8 eV, the mean ε₂ of the transitions between bands has local peaks of 17 at 3.2 eV and 23 at 5.4 eV. It is already over 1 at 0.3 eV, the lowest energy that is looked at, so no onset is given. A clear window, in which it stays under 1 just above the plasmon, is looked for only where the plasmon lies under 5 eV.", "Between 0.5 and 5 eV, a small sphere of it in water absorbs with its most prominent peak at 1.96 eV, where its cross-section for each volume is 27 μm² per μm³ and ε is −3.9 + 7.6i for the polarisation that absorbs most. The sphere's plasmon needs ε₁ near −3.5 and a small ε₂."]}, "run_times": {"this_property": ["r²SCAN single point with independent-particle optics (9 atoms, 405 k-points, 156 bands, k·p interpolation between the k-points): 2.5 min on 4 vCPUs (AMD EPYC)."]}}